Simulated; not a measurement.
{"formula": "Ca6AlSb2", "space_group": "P-62m", "property": "Bader charges", "method": {"name": "r²SCAN+rVV10, with Bader's analysis of the density", "program": "our DFT code", "known_error": "In our tests on over 100 crystals, our DFT code's and VASP's mean charges of an element differed by 0.01 e in the median, and by about 0.3 e at most, in perchlorates, where our DFT code's match a calculation with all the electrons."}, "notes": ["Sites are numbered by element in the order of the structure's list, and are given only where an element's atoms differ by 0.05 e or more.", "A Bader charge is not an oxidation state: in a salt it's usually smaller, and in an alloy it also counts how the atoms share the space.", "Our own script averages the atoms' charges, and gives any maximum of the density on a bond between two like atoms of a non-metal or metalloid to those atoms.", "Electrons between the atoms, as in an electride, count as an atom's unless the density has a maximum there.", "The values leave out spin–orbit coupling."], "caution": "The crystal's structure or ground state is in some doubt; see the notes after the results.", "structure": {"cell": {"a": 8.218, "c": 4.81}, "sites": [["Ca", "3f", 0.4116, 0, 0], ["Ca", "3g", 0.7497, 0, 0.5], ["Al", "1a", 0, 0, 0], ["Sb", "2d", "1/3", "2/3", 0.5]], "relaxed_in": "r²SCAN+rVV10", "starting_structure": "a calculated one from the Alexandria database"}, "values": {"mean_charges_e": {"Ca": 1.28, "Al": -3.07, "Sb": -2.3}, "charges_of_unlike_sites_e": {"Ca1": 1.31, "Ca2": 1.24}, "mean_basin_volumes_Å3": {"Ca": 17.4, "Al": 62.2, "Sb": 57.4}}, "ground_state": {"method": "r²SCAN+rVV10", "program": "our DFT code", "energy_above_hull_meV_per_atom": 30, "magnetic_order": "ferromagnetic", "kind_of_order_is_decided_in_this_method": false}, "notes_on_the_results": {"notes": ["The remaining notes are on the crystal's structure and ground state.", "The magnetic order is undecided, since a rougher run with opposed spins, which are slight within the atomic spheres, ended near or below parallel spins and wasn't followed up. DFT often gives a metal weak moments that the real one lacks, so this one's may not be real."]}, "run_times": {"this_property": ["Our DFT code, r²SCAN+rVV10 single point with Bader charges (9 atoms, 360 k-points, spin-polarised): 42 s on 16 vCPUs (AMD EPYC)."]}}